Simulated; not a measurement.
{"formula": "MoCrIr6", "space_group": "P-6m2", "property": "magnetocrystalline anisotropy and orbital moments", "method": {"name": "r²SCAN with spin–orbit coupling, in the projected form, by second variation, summed by tetrahedra", "program": "dft", "known_error": "On 20 ferromagnetic metals in our tests, given their measured structures and orders, it had the measured easy direction for 16 and the anisotropy constant within a factor of two for 10, but another order can reverse its sign. r²SCAN has no unique form for spins that can tilt. On 60 random magnets with small cells, in the DFT code but with smearing, older PAW data and coarser k-meshes, the spin–orbit part in its multicollinear form, which we trust less, differed from the projected form's by a median of 21%, and had the other sign for 6. In the projected form, second variation came within 10% of self-consistent runs for 56 of the 58 of those that had both."}, "notes": ["With so heavy an element, second variation can be a third off a self-consistent result.", "The anisotropy is for 0 K, and includes the dipolar energy. We haven't tested the orbital moments against measurements.", "An element's sites are numbered as they come in the structure.", "The remaining notes are on the crystal's structure and ground state.", "r²SCAN puts the magnetic metals Cr, Fe and Co too low in energy beside many of their compounds, so one that has been made can seem unstable, most of all where that element is among its competing phases.", "r²SCAN can give a metal moments that are too large, or that the real one lacks, and can choose the wrong order."], "values": {"anisotropy_constant_MJ_per_m3": -5.42, "anisotropy_energy_meV_per_magnetic_atom": -3.8, "easy_plane_at_right_angles_to": "c", "direction_is_clear_of_the_k_point_error": true, "spin_magnetisation_T": 0.15, "orbital_moments_μB": {"spins along c": {"Mo": -0.003, "Cr": 0.086, "Ir1": 0.031, "Ir2": 0.038}, "spins along a": {"Mo": -0.001, "Cr": 0.121, "Ir1": 0.059, "Ir2": 0.021}}}, "structure": {"cell": {"a": 5.464, "c": 4.36}, "sites": [["Mo", "1a", 0, 0, 0], ["Cr", "1d", "1/3", "2/3", 0.5], ["Ir", "3j", 0.4992, 0.5008, 0], ["Ir", "3k", 0.8326, 0.1674, 0.5]], "relaxed_in": "r²SCAN", "starting_structure": "a calculated one from the Open Quantum Materials Database"}, "ground_state": {"method": "r²SCAN", "program": "dft", "energy_above_hull_meV_per_atom": 23, "magnetic_order": "ferromagnetic"}, "notes_on_the_results": {"notes": ["Spin–orbit coupling is added to the collinear state by second variation. In r²SCAN the spin moments within atomic spheres are Mo 0.07, Cr 2.30, Ir1 −0.18, Ir2 −0.12 μB.", "The spins lie in the plane at right angles to c. Along c they cost 3.81 meV per magnetic atom more, so K = −5.42 MJ/m³, to within about 0.23 from the k-points and how they are summed.", "In meV per magnetic atom, the energy along a less that along c is made of −3.67 from spin–orbit coupling in second variation with smearing, −0.15 from removing the smearing and +0.00 from the dipolar fields between the atoms (without a sample's shape). Half the change in each element's spin–orbit energy is Mo +0.26, Cr +0.11, Ir −3.50. That splits what two elements cause together equally between them, and would add up to the first part if second order were exact.", "Orbital moments are means over a site's atoms, projected on orthogonalised (Löwdin) atomic orbitals, in second variation, and positive where parallel to the atom's spin.", "The anisotropy field 2|K|/M would be 88.7 T, but no field, magnetic hardness or energy product is given as a value where μ₀M is under 0.2 T.", "The dipolar part is summed over the spin density of the run without spin–orbit coupling. It leaves out each atom's field on itself, taking an atom to be all the points that lie nearest to it.", "In its projected form, r²SCAN sees the spin density only along the direction that is being tested, so a tilt of the spins away from that direction has no exchange field.", "The finest k-mesh has 11,907 points. The directions' energies are summed on it by tetrahedra, which have no smearing but converge more slowly with the k-mesh. The density, the spin and orbital moments and the elements' shares have a Gaussian smearing of 0.1 eV. The PAW data and the cutoff, of 627 eV, are the defaults of the DFT code."]}, "run_times": {"this_property": ["r²SCAN single point (8 atoms, 441 k-points, spin-polarised): 25 s on 4 vCPUs (Intel Xeon).", "NumPy and SciPy, dipolar sum over the spin density: 3 s on 4 vCPUs (Intel Xeon).", "r²SCAN single point with force-theorem magnetic anisotropy, continued from the converged state, 2 runs (8 atoms, 441 k-points, spin-polarised): 3.1 min (3,528-point k-mesh for the non-self-consistent bands) and 7.2 min (11,907-point k-mesh for the non-self-consistent bands) on 4 vCPUs (Intel Xeon).", "Together these used 43 vCPU-minutes."]}}